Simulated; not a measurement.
{"formula": "Ba2PdIn2", "space_group": "C2/m", "property": "electric field gradients and quadrupole couplings", "method": {"name": "r²SCAN", "program": "our DFT code", "known_error": "In our tests on 74 crystals, 83 quadrupole couplings of various elements lay typically 10% from the measured ones, and within 25% four times in five, though small ones can be far off."}, "notes": ["The gradients are for atoms at rest. Vzz is the tensor's principal value of largest size. A coupling is the size of eQVzz/h, for the isotope's tabulated quadrupole moment Q (Stone, IAEA, INDC(NDS)-0833, 2021). A site's number counts its element's sites in the structure's order.", "Spin–orbit coupling is left out, which can move the gradients at and beside In. In our tests it moved some heavy elements' by next to nothing, and Bi's in Bi₂Se₃ by over half.", "The gradient at Pd is what is left of large parts that cancel. In our repeats of gradients over 0.3 × 10²¹ V/m² that passed our other checks, our DFT code's and VASP's sizes differed by over a quarter at 3 of 36 sites of Pd and 12 of 55 of Pt."], "caution": "Some of these results are doubtful; see the notes after them.", "values": {"sites": {"Ba1": {"Vzz_1e21_V_per_m2": 7.02, "asymmetry": 0.12, "isotope": "137Ba", "quadrupole_coupling_size_MHz": 40.0, "highest_NQR_line_MHz": 20.1}, "Ba2": {"Vzz_1e21_V_per_m2": -4.8, "asymmetry": 0.83, "isotope": "137Ba", "quadrupole_coupling_size_MHz": 27.4, "highest_NQR_line_MHz": 15.2}, "Pd": {"Vzz_1e21_V_per_m2": -7.42, "asymmetry": 0.23, "isotope": "105Pd", "quadrupole_coupling_size_MHz": 118, "highest_NQR_line_MHz": 35.2}, "In1": {"Vzz_1e21_V_per_m2": 2.65, "asymmetry": 0.23, "Vzz_axis": "at 60° to its shortest bond (to Pd)", "isotope": "115In", "quadrupole_coupling_size_MHz": 49.5, "highest_NQR_line_MHz": 8.22}, "In2": {"Vzz_1e21_V_per_m2": 13.1, "asymmetry": 0.29, "Vzz_axis": "along b", "isotope": "115In", "quadrupole_coupling_size_MHz": 244, "highest_NQR_line_MHz": 40.5}}}, "structure": {"cell": {"a": 12.953, "b": 4.46, "c": 12.59, "beta": 113.89}, "sites": [["Ba", "4i", 0.0076, 0, 0.1576], ["Ba", "4i", 0.1925, 0, 0.6216], ["Pd", "4i", 0.3165, 0, 0.1754], ["In", "4i", 0.302, 0, 0.9419], ["In", "4i", 0.48, 0, 0.6159]], "relaxed_in": "r²SCAN", "starting_structure": "a calculated one from the Alexandria database"}, "ground_state": {"method": "r²SCAN", "program": "our DFT code", "energy_above_hull_meV_per_atom": 41, "magnetic_order": "none"}, "notes_on_the_results": {"notes": ["By Löwdin's projections, In1's p orbital along the axis of Vzz holds 0.68 electrons, and the two across it 0.68 each on average; In2's p orbital along the axis of Vzz holds 0.63 electrons, and the two across it 0.78 each on average. These counts move charge from anions to cations, so they compare only between sites with like neighbours, and to about 0.03 electron. In our tests an imbalance of under 0.2 electron followed the gradient poorly.", "At Ba1, Ba2 and Pd, a coarser mesh of k-points may change the gradient by up to a quarter, or by 0.04 × 10²¹ V/m² where it is small.", "Where the asymmetry is near 1, Vzz's sign and axis say little."]}, "run_times": {"this_property": ["Our DFT code, r²SCAN single point with electric field gradients, 2 runs (10 atoms): 26 s (588 k-points) and 44 s (1,296 k-points) on 16 vCPUs (AMD EPYC).", "Our DFT code, r²SCAN single point (10 atoms, 288 k-points): 20 s on 16 vCPUs (AMD EPYC).", "Together these used 24 vCPU-minutes."]}}